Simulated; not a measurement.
{"formula": "La5PdSe4", "space_group": "I4/mmm", "property": "Bader charges", "method": {"name": "r²SCAN+rVV10, with Bader's analysis of the density", "program": "our DFT code", "known_error": "In our tests on over 100 crystals, our DFT code's and VASP's mean charges of an element differed by 0.01 e in the median, and by about 0.3 e at most, in perchlorates, where our DFT code's match a calculation with all the electrons."}, "notes": ["Sites are numbered by element in the order of the structure's list, and are given only where an element's atoms differ by 0.05 e or more.", "A Bader charge is not an oxidation state: in a salt it's usually smaller, and in an alloy it also counts how the atoms share the space.", "Our own script averages the atoms' charges, and gives any maximum of the density on a bond between two like atoms of a non-metal or metalloid to those atoms.", "Electrons between the atoms, as in an electride, count as an atom's unless the density has a maximum there."], "structure": {"cell": {"a": 4.296, "c": 30.424}, "sites": [["La", "2a", 0, 0, 0], ["La", "4e", 0, 0, 0.2009], ["La", "4e", 0, 0, 0.4004], ["Pd", "2b", 0, 0, 0.5], ["Se", "4e", 0, 0, 0.1007], ["Se", "4e", 0, 0, 0.301]], "relaxed_in": "r²SCAN+rVV10", "starting_structure": "a calculated one from the Alexandria database"}, "values": {"mean_charges_e": {"La": 1.53, "Pd": -1.62, "Se": -1.51}, "charges_of_unlike_sites_e": {"La1": 1.48, "La2": 1.54, "La3": 1.56}, "mean_basin_volumes_Å3": {"La": 23.4, "Pd": 33.6, "Se": 32.5}}, "ground_state": {"method": "r²SCAN+rVV10", "program": "our DFT code", "energy_above_hull_meV_per_atom": 38, "magnetic_order": "none"}, "run_times": {"this_property": ["Our DFT code, r²SCAN+rVV10 single point with Bader charges (10 atoms, 324 k-points): 41 s on 4 vCPUs (AMD EPYC)."]}}